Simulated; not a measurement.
{"property": "capture of carriers at a defect's level", "host": "Hf₀.₅Zr₀.₅O₂ in hafnia's polar orthorhombic form, with Hf and Zr in alternate (001) planes", "formula": "HfZrO4", "space_group": "Pc", "defect": "Si on a site of Hf next to W on a site of Hf", "symbol": "Si_Hf–W_Hf", "level": "(+3/+2)", "method": "Every value is calculated by DFT, and not measured, in our plane-wave PAW DFT code. Each is under its method's name: the screened hybrid HSE06; DD-r²SCAN, which is r²SCAN with a share of 1/ε∞ = 0.205 of unscreened exact exchange; the middle-range hybrid HISS; or plain r²SCAN, whose gap is too narrow. The cell has 144 sites, on r²SCAN's lattice, with one mean-value k-point and smooth cutoffs centred on 510 eV (HSE06 and HISS) and 540 eV (DD-r²SCAN and r²SCAN). Each charge's start came from a search of many sites, shapes and spins in r²SCAN and HSE06, on an earlier build. HSE06 relaxed those starts. To find two states that a downhill path joins, one charge's structure is then given the other charge and relaxed. Each method relaxed both states at those spins, and followed each along the line through the minima, with closed shells kept unpolarised. Lower electronic states were searched for at both minima's structures, and not at the other points. The points take a looser SCF tolerance than the default, which moved a test's energy by under 0.2 meV. Where the carrier leaves its orbital on the defect, the difference of the two curves is extended as a straight line. Levels have Kumagai and Oba's correction (Phys. Rev. B 89, 195205), and count from that method's own band edges. The ions beyond the cell are added, as a second vibration that a point charge displaces, to the relaxation energies, Huang–Rhys factors, light, barriers and cross-sections. Cross-sections follow Alkauskas, Yan and Van de Walle (Phys. Rev. B 90, 075202), on each method's anharmonic curves. All take HSE06's electron–phonon coupling with the bands within 26 meV of the edge, uncorrected for the cell's charge, and a point charge's Sommerfeld factor at HSE06's harmonic mean mass. That analysis is by our own code. There is no spin–orbit coupling, dispersion term, vibrational entropy or narrowing of the gap by vibrations.", "lab_check": {"result": "This kind missed most of the marks that were set before it was compared with measurements. Only its levels passed. The figures are HSE06's, mostly for Si, Ge and GaN, and no gate oxide or silicon nitride was checked.", "levels": "Passed in HSE06 and DD-r²SCAN, and missed in the other two. 55 of 57 were found, and missed by 0.13 eV on average (10% of the gap), and by up to 0.67. DD-r²SCAN's missed by 0.13, HISS's by 0.18 and r²SCAN's by 0.28. Differences within a host missed by 0.14 eV, which is 90% of their mean size, though those over 0.2 eV had the right sign in 93% of pairs. The only three in oxides (Ga₂O₃ and ZnO) were all about 0.4 eV too shallow (34 to 71% of their depth). HSE06's gaps of GaN and AlN are 8% too narrow, and the other hybrids' 5 to 16% too wide. Oxides' gaps may be further off.", "relaxation_energies": "Missed. 20 were too large by 0.17 eV on average (53% of the measured mean), as an offset and not a factor, and the other hybrids' were larger still. In GaN about 0.07 eV of that comes from how the measured ones are defined. Changes within a host were good to 28%, and those over 0.1 eV had the right sign in 96% of pairs. Ten phonon energies were 37% too low, largely as they leave out the ions beyond the cell.", "light": "Missed. All 16 energies were too low, by 0.45 eV on average (17%; DD-r²SCAN's missed by 12% and HISS's by 11%) and by up to 1.3 in ZnO, though changes over 0.2 eV within a host all had the right sign. Ten widths in GaN were within 11% on average, but their order was unreliable.", "cross_sections": "Missed badly. 30 of 44 got a value. The 16 that release under three times their relaxation energy were off by a median factor of 10, and by up to 10⁵. The other 14 were off by a median factor of about 6,000, and by up to 10¹⁰ or more, nearly all too low, as were all 7 at attractive centres.", "barriers": "Missed. The cross-sections' own had a value for only 11, which missed by 0.02 eV on average, or as much as their size. Of the 16 classical barriers on the curves, 8 were under 0.1 eV, and the rest were 0.12 to 2.3 eV. So a high barrier or a small cross-section here doesn't show that the real capture is slow."}, "known_error": "A random sample, of 69 levels of 25 defects, was repeated in HSE06 in a cell about twice as large, at one k-point. In gaps over 2 eV the levels moved by 0.3% of the gap on average, the relaxation energies by 1.5% of their mean and the barriers by 5% of theirs. In narrower gaps those were 1.3%, 7% and 27%, the last mostly in a few cases. Cross-sections typically moved under twofold, but at worst by over 10⁵ (in Ge). By the later, fuller set of those repeats, about one in nine distances between the minima, and one in seven Huang–Rhys factors, moved by 10% or more. Searching 26 crossings in all coordinates changed their barriers by about 20% of their mean, and lowered 5 by over 0.1 eV. In a small cell, VASP's HSE06 repeated 172 sums of the two relaxation energies to 0.3% of their mean in the wider gaps, and to 0.5% in the narrower. In one more it ended in another electronic state, and was 55% higher. A barrier that rests on an extended curve is rough. Searching 61 defects again, with three times the random moves, found a lower state at 7 of their 183 stable charges (4%).", "definitions": "Q is the mass-weighted distance along the straight line from the higher charge's minimum (x = 0) to the lower's (x = 1). A charge's relaxation energy is its energy at the other's structure above its own minimum. Its phonon energy is from the cell's curvature along Q about that minimum, and its Huang–Rhys factor counts the phonons in its relaxation. A barrier on the curves is the least classical energy at which the two states meet, with the carrier at its band's edge. Tunnelling or a crossing off the line can make a real activation energy far lower, and a repulsive centre's field adds to it. Marcus's is (released − λ)²/4λ, for the mean relaxation energy λ, where the two are within twofold. A capture is inverted if it releases more than the final charge's relaxation energy. Light's energies are vertical ones, between the level and that band's edge. They're given where they lie in the gap and both charges keep the carrier on the defect, and don't show that it glows. A width is at half height, for a Gaussian. It takes one vibration along the line for all those in the cell, and so is narrower than they would give wherever soft and stiff ones both take part. A cross-section is for direct capture by many phonons alone, into one final structure, and is the coefficient over √(3kT/m), with the density-of-states mass. It leaves out capture through excited or hydrogen-like states, other vibrations, Auger capture and light, so a real one can be far larger. The carrier is taken to be in its band, though many oxides trap holes by themselves. A host's atom between the sites, with an empty site beside it, has sometimes just swung aside by about 1 Å, with its bonds whole. A small v is a vacancy.", "notes_with_values_in_HSE06_unless_they_name_another_method": ["In this host HSE06 traps a hole with no defect, about 0.35 eV from its band's edge. So a defect binds one only by as much as its level is deeper than that.", "Some of these results are doubtful; see the notes after them."], "band_gap_eV": {"HSE06": 5.62, "DD-r²SCAN": 6.33, "HISS": 6.49, "r²SCAN": 4.47}, "level_above_valence_band_eV": {"HSE06": 0.75, "DD-r²SCAN": 1.12, "HISS": 1.23, "r²SCAN": 0.05}, "distance_between_the_minima_u½Å": {"HSE06": 4.38, "DD-r²SCAN": 4.47, "HISS": 4.58, "r²SCAN": 3.88}, "longest_move_of_an_atom_Å": {"HSE06": 0.39, "DD-r²SCAN": 0.41, "HISS": 0.43, "r²SCAN": 0.35}, "part_of_each_relaxation_energy_from_ions_beyond_the_cell_eV": 0.29, "states": [{"charge": 3, "net_spin_μB": 1, "structure_in_HSE06": "One Si lies 0.41 Å from a 7-fold site of Hf, with 6 O at 1.78 to 1.85 Å. One W lies on a 7-fold site of Hf, with 7 O at 1.81 to 2.30 Å. Those two atoms are 3.71 Å apart.", "relaxation_is_a_rough_one_from_an_extended_curve_in": "HSE06, DD-r²SCAN, HISS and r²SCAN", "relaxation_energy_eV": {"HSE06": 1.51, "DD-r²SCAN": 1.65, "HISS": 1.9, "r²SCAN": 1.19}, "phonon_energy_meV": {"HSE06": 31, "DD-r²SCAN": 33, "HISS": 34, "r²SCAN": 30}, "Huang_Rhys_factor": {"HSE06": 43.0, "DD-r²SCAN": 45.0, "HISS": 51.0, "r²SCAN": 34.0}}, {"charge": 2, "net_spin_μB": 0, "structure_in_HSE06": "One Si lies on a 7-fold site of Hf, with 5 O at 1.71 to 1.90 Å. One W lies on a 7-fold site of Hf, with 7 O at 1.81 to 2.28 Å. Those two atoms are 3.76 Å apart.", "relaxation_energy_eV": {"HSE06": 1.82, "DD-r²SCAN": 1.85, "HISS": 1.93, "r²SCAN": 1.55}, "phonon_energy_meV": {"HSE06": 29, "DD-r²SCAN": 30, "HISS": 30, "r²SCAN": 29}, "Huang_Rhys_factor": {"HSE06": 56.0, "DD-r²SCAN": 56.0, "HISS": 58.0, "r²SCAN": 47.0}}], "electron_capture": {"reaction": "Si_Hf–W_Hf(+3) + e⁻ → Si_Hf–W_Hf(+2)", "centre": "attractive", "energy_released_eV": {"HSE06": 4.87, "DD-r²SCAN": 5.21, "HISS": 5.27, "r²SCAN": 4.41}, "barrier_on_the_curves_eV": {"HSE06": "over 2.5", "DD-r²SCAN": "over 2.5", "HISS": "over 2.5", "r²SCAN": "over 2.5"}, "Marcus's_barrier_eV": {"HSE06": 1.55, "DD-r²SCAN": 1.71, "HISS": 1.47, "r²SCAN": 1.69}, "emitted_light_eV": {"HSE06": 3.05, "DD-r²SCAN": 3.36, "HISS": 3.34, "r²SCAN": 2.86}, "its_width_at_0_K_eV": {"HSE06": 0.57, "DD-r²SCAN": 0.56, "HISS": 0.56, "r²SCAN": 0.55}, "doubts_on_the_cross_section": "An attractive centre often captures much faster through its hydrogen-like states.", "direct_multiphonon_cross_section_at_300_K_cm²": {"HSE06": "under 1e-24", "DD-r²SCAN": "under 1e-24", "HISS": "under 1e-24", "r²SCAN": "under 1e-24"}, "in_HSE06": {"coupling_eV_per_u½Å": 0.007, "coupling_taken_at": "Si_Hf–W_Hf(+3)", "Sommerfeld_factor_at_300_K": 28.0}}, "hole_capture": {"reaction": "Si_Hf–W_Hf(+2) + h⁺ → Si_Hf–W_Hf(+3)", "centre": "repulsive", "energy_released_eV": {"HSE06": 0.75, "DD-r²SCAN": 1.12, "HISS": 1.23, "r²SCAN": 0.05}, "barrier_rests_on_an_extended_curve_in": "DD-r²SCAN, HISS and r²SCAN", "barrier_on_the_curves_eV": {"HSE06": 0.14, "DD-r²SCAN": 0.06, "HISS": 0.08, "r²SCAN": 0.32}, "Marcus's_barrier_eV": {"HSE06": 0.13, "DD-r²SCAN": 0.06, "HISS": 0.06, "r²SCAN": 0.32}, "absorbed_light_that_frees_the_carrier_eV": {"HSE06": 2.57, "DD-r²SCAN": 2.97, "HISS": 3.16, "r²SCAN": 1.6}, "direct_multiphonon_cross_section_at_300_K_cm²": {"HSE06": 1.5e-19, "DD-r²SCAN": 2.7e-18, "HISS": 1.2e-18, "r²SCAN": 6.4e-23}, "its_range_among_the_hybrids_in_decades": 1.3, "in_HSE06": {"coupling_eV_per_u½Å": 0.028, "coupling_taken_at": "Si_Hf–W_Hf(+3)", "Sommerfeld_factor_at_300_K": 0.00048, "coefficient_at_300_K_cm³_per_s": 1.1e-12, "cross_section_cm²": {"150 K": 1.4e-21, "450 K": 1.4e-18}, "its_activation_energy_near_300_K_eV": 0.16}}, "agreement_between_methods": {"the_level_lies": {"in the gap's lower half": "HSE06, DD-r²SCAN, HISS and r²SCAN"}, "the_lower_barrier_on_the_curves_is": {"the hole's": "HSE06, DD-r²SCAN, HISS and r²SCAN"}, "the_electron's_capture_is": {"inverted": "HSE06, DD-r²SCAN, HISS and r²SCAN"}, "the_hole's_capture_is": {"not inverted": "HSE06, DD-r²SCAN, HISS and r²SCAN"}, "range_of_λ_among_the_hybrids_as_percent_of_its_mean": 14}, "atoms_in_HSE06": {"orbital_that_takes_the_carrier": "By Löwdin's projections at x = 0.5 and one k-point, which can make like atoms differ, it has 56% on O1 (mostly p) and 24% on O8 (mostly p), and 3% on the half of the atoms that is furthest from the defect.", "bonds_and_near_distances_that_change_most_Å_from_+3_to_+2": ["O5–Si1 1.826 → 2.354", "O1–Hf2 2.737 → 2.269", "O1–O8 2.21 → 2.53", "Hf1–O6 2.530 → 2.842", "Zr3–O1 2.474 → 2.274", "Zr1–O5 2.320 → 2.171", "Zr2–O8 2.250 → 2.152"], "columns": "atom | place at x = 0, in Å from the defect's middle | move to x = 1, in Å | moments at x = 0 and 1, in μB | Bader charges likewise", "nearest_atoms": ["Si1 | 1.46 1.14 0.14 | -0.18 0.28 -0.19 | 0.01 0.00 | 3.30 3.27", "W1 | -1.46 -1.14 -0.14 | -0.03 0.01 0.00 | 0.00 0.00 | 3.25 3.23", "O1 | 0.54 2.36 -0.77 | -0.26 0.24 -0.02 | 0.66 0.00 | -1.04 -1.53", "O2 | 1.64 2.13 1.63 | -0.01 0.02 -0.12 | 0.00 0.00 | -1.48 -1.51", "O3 | 0.07 0.20 0.84 | -0.05 0.09 -0.03 | 0.00 0.00 | -1.44 -1.43", "O4 | -2.33 -2.60 -0.77 | 0.00 -0.01 0.00 | 0.00 0.00 | -1.19 -1.18", "O5 | 2.49 -0.02 1.10 | 0.03 -0.14 0.06 | 0.00 0.00 | -1.47 -1.36", "O6 | 1.93 0.04 -1.24 | -0.18 0.19 -0.03 | 0.00 0.00 | -1.47 -1.49", "O7 | -0.76 -0.11 -1.49 | -0.06 -0.02 -0.02 | 0.00 0.00 | -1.18 -1.18", "O8 | 2.75 2.19 -0.67 | 0.04 0.04 -0.06 | 0.25 0.00 | -1.32 -1.47", "O9 | -2.56 -0.12 1.04 | -0.05 -0.02 0.01 | 0.00 0.00 | -1.27 -1.28", "O10 | -0.96 -2.05 1.54 | 0.01 0.03 -0.01 | 0.00 0.00 | -1.29 -1.29", "O11 | 0.19 -2.15 -0.76 | 0.00 0.03 0.01 | 0.00 0.00 | -1.30 -1.31", "O12 | -3.16 -0.16 -1.33 | -0.04 -0.01 0.02 | 0.00 0.00 | -1.33 -1.33", "Zr1 | 0.87 -1.11 2.35 | 0.01 0.05 -0.07 | 0.00 0.00 | 2.76 2.76", "Hf1 | 3.79 -1.21 -0.07 | 0.04 -0.03 0.06 | 0.00 0.00 | 2.79 2.77", "Zr2 | 3.40 1.21 -2.59 | -0.02 0.03 0.04 | 0.00 0.00 | 2.75 2.75", "O13 | -2.29 2.22 -0.86 | -0.12 -0.01 -0.01 | 0.03 0.00 | -1.36 -1.37", "Zr3 | 0.86 3.88 -2.69 | -0.03 -0.03 0.08 | 0.00 0.00 | 2.75 2.76", "Hf2 | -1.58 3.91 -0.03 | 0.10 -0.09 -0.05 | 0.01 0.00 | 2.78 2.79"]}, "curves_in_HSE06": {"columns": "x | Q in u½Å | the cell's energy in eV above its own minimum, of Si_Hf–W_Hf(+3) | of Si_Hf–W_Hf(+2). Brackets mark a point that the curve leaves out, as one charge's electrons are changing their state there or before it, and a dash one that wasn't obtained.", "points": ["-0.78 | -3.44 | 2.673 | 6.493", "-0.63 | -2.75 | 1.460 | 4.886", "-0.45 | -1.99 | 0.645 | 3.573", "-0.29 | -1.27 | 0.230 | 2.664", "0.00 | 0.00 | 0.000 | 1.531", "0.25 | 1.10 | 0.113 | 0.872", "0.50 | 2.19 | 0.385 | 0.407", "0.75 | 3.29 | 0.745 | 0.110", "1.00 | 4.38 | (1.034) | 0.000", "1.29 | 5.65 | (1.221) | 0.181", "1.51 | 6.64 | (1.657) | 0.636", "1.74 | 7.60 | – | 1.440", "1.95 | 8.53 | – | 2.647"]}, "repeats": {"HSE06_in_96_sites_at_one_k_point": {"note": "An atom ended 0.4 Å from its start. A relaxation energy is a rough one, from an extended curve.", "level_above_valence_band_eV": 0.68, "distance_u½Å": 4.39, "relaxation_energies_eV": [1.45, 1.9], "barriers_eV": {"electron": "over 2.5"}}, "HSE06_in_312_sites_at_one_k_point": {"note": "A relaxation energy is a rough one, from an extended curve.", "level_above_valence_band_eV": 0.76, "distance_u½Å": 4.31, "relaxation_energies_eV": [1.5, 1.8], "barriers_eV": {"electron": "over 2.5", "hole": 0.13}, "cross_sections_at_300_K_cm²": {"electron": "under 1e-24", "hole": 1.3e-19}}}, "host_crystal": {"primitive_cell_Å": ["0.0000 5.0511 0.0000", "-0.0077 0.0000 5.0781", "5.2654 0.0000 -0.0080"], "supercell_matrix": [[-2, 1, -1], [1, -2, -1], [-1, -2, 1]], "nearest_image_Å": 12.5, "means_over_directions_in_r²SCAN": {"optical_permittivity": 4.88, "static_permittivity": 23.6, "mean_longitudinal_optical_phonon_meV": 83}, "masses_of_one_band_and_valley_in_HSE06": {"electron": {"density_of_states": 1.8, "harmonic_mean": 1.8}, "hole": {"density_of_states": 2.5, "harmonic_mean": 1.7}}}, "notes_on_the_results": {"notes_with_values_in_HSE06_unless_they_name_another_method": ["The search for starts, in HSE06 or r²SCAN, met a state well under its own lowest Si_Hf–W_Hf(+3), at this charge or another, in which the host had rearranged further or another defect had formed. That state wasn't taken as a start.", "This Si_Hf–W_Hf(+2) lies 0.10 eV above the lowest that was found at that charge, and so is metastable. The level between the two charges' lowest states is at 0.65 eV from the valence band's edge."]}, "run_times": ["HSE06 relaxation and search for lower electronic states in our DFT code, 4 runs (144 atoms): 29 to 42 s each on one H100.", "HSE06 in our DFT code: both charges' relaxations, the points of both curves, and the searches for lower electronic states, 3 runs (96 to 312 atoms): 215 to 914 s each on one H100.", "HSE06 relaxation of the perfect supercell, and band edges in the primitive cell, in our DFT code, 2 runs (96 to 144 atoms): 12 to 24 s each on one H200.", "HSE06 electron–phonon couplings with the band edges in our DFT code, 2 runs (144 to 312 atoms): 104 to 528 s each on one H100.", "DD-r²SCAN in our DFT code: both charges' relaxations, the points of both curves, and the searches for lower electronic states (144 atoms): 307 s on one H100.", "DD-r²SCAN relaxation of the perfect supercell, and band edges in the primitive cell, in our DFT code (144 atoms): 24 s on one H200.", "HISS in our DFT code: both charges' relaxations, the points of both curves, and the searches for lower electronic states (144 atoms): 462 s on one H100.", "HISS relaxation of the perfect supercell, and band edges in the primitive cell, in our DFT code (144 atoms): 34 s on one H200.", "r²SCAN in our DFT code: both charges' relaxations, the points of both curves, and the searches for lower electronic states (144 atoms): 1,374 s on 32 vCPUs (AMD EPYC 9755).", "r²SCAN relaxation of the perfect supercell, and band edges in the primitive cell, in our DFT code (144 atoms): 17 s on 32 vCPUs (AMD EPYC).", "HSE06 relaxation of the perfect supercell, and band edges in the primitive cell, in our DFT code (312 atoms): 29 s on one H100.", "HSE06 search for the two states' crossing in all coordinates, in our DFT code (144 atoms): 1,051 s on one H100."]}